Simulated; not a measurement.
{"formula": "Cu(PF6)F", "space_group": "Imma", "property": "Bader charges", "method": {"name": "r²SCAN+U (U = 3 eV on Cu), with Bader's analysis of the density", "program": "our DFT code", "known_error": "In our tests on over 100 crystals, our DFT code's and VASP's mean charges of an element differed by 0.01 e in the median, and by about 0.3 e at most, in perchlorates, where our DFT code's match a calculation with all the electrons."}, "notes": ["Sites are numbered by element in the order of the structure's list, and are given only where an element's atoms differ by 0.05 e or more.", "A Bader charge is not an oxidation state: in a salt it's usually smaller, and in an alloy it also counts how the atoms share the space.", "Our own script averages the atoms' charges, and gives any maximum of the density on a bond between two like atoms of a non-metal or metalloid to those atoms.", "The remaining notes are on the crystal's structure and ground state.", "In our tests on five chlorides and bromides, the gap in r²SCAN with a U was up to 1.5 eV too narrow. We have tested no fluoride, whose gap may be several eV too narrow.", "r²SCAN+U can choose the wrong magnetic order, or give one to a crystal that really has none."], "caution": "The crystal's structure or ground state is in some doubt; see the notes after the results.", "values": {"mean_charges_e": {"Cu": 1.51, "P": 4.0, "F": -0.79}, "charges_of_unlike_sites_e": {"F1": -0.69, "F2": -0.8, "F3": -0.8}, "mean_basin_volumes_Å3": {"Cu": 9.0, "P": 2.2, "F": 13.7}}, "structure": {"cell": {"a": 6.822, "b": 10.39, "c": 6.559}, "sites": [["Cu", "4c", 0.25, 0.25, 0.25], ["P", "4a", 0, 0, 0], ["F", "4e", 0, 0.25, 0.3568], ["F", "8h", 0, -0.0208, 0.2381], ["F", "16j", 0.1703, 0.1105, 1.0232]], "relaxed_in": "r²SCAN+U (U = 3 eV on Cu)", "starting_structure": "a calculated one from the Open Quantum Materials Database"}, "ground_state": {"method": "r²SCAN+U", "program": "our DFT code", "energy_above_hull_meV_per_atom": 13, "magnetic_order": "antiferromagnetic"}, "notes_on_the_results": {"notes": ["The basins leave out 8% of the cell, where the density is under 0.001 electrons per bohr³.", "The remaining notes are on the crystal's structure and ground state.", "The crystal's relaxation moved far from the starting structure."]}, "run_times": {"this_property": ["Our DFT code, r²SCAN+U single point with Bader charges (18 atoms, 180 k-points, spin-polarised): 34 s on 16 vCPUs (AMD EPYC)."]}}